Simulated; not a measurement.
{"formula": "TiTa5", "space_group": "Cmmm", "property": "plasma frequency and Fermi velocity", "method": {"name": "r²SCAN", "program": "The DFT code and BoltzTraP2 26.3.1", "known_error": "In our tests on 28 metals, its plasma frequencies missed the measured ones by 13% in the median and were mostly too high, most of all in the magnets Fe and FeSn, at 1.7 and 2.6 times the measured."}, "notes": ["BoltzTraP2 interpolated the bands from 7756 irreducible k-points. The sums over the Fermi surface are at 300 K, without spin–orbit coupling. The plasma frequency is Drude's, unscreened. All electrons are taken to have one mean free path λ, which isn't calculated. Correlations that make electrons heavier are left out.", "These are the figures of the magnetic order that is given, and can change much with that order."], "caution": "The crystal's structure or ground state is in some doubt; see the notes after the results.", "structure": {"cell": {"a": 4.635, "b": 13.982, "c": 3.316}, "sites": [["Ti", "2a", 0, 0, 0], ["Ta", "2c", 0.5, 0, 0.5], ["Ta", "4i", 0, 0.3354, 0], ["Ta", "4j", 0, 0.1682, 0.5]], "relaxed_in": "r²SCAN", "starting_structure": "a calculated one from the Alexandria database"}, "values": {"plasma_frequency_eV": 5.34, "rms_fermi_velocity_1e5_m_per_s": 3.9, "resistivity_times_mean_free_path_1e-16_ohm_m2": 7.44, "lowest_plasma_frequency_eV": 4.83, "highest_plasma_frequency_eV": 6.14, "resistivity_times_mean_free_path_along_best_axis_1e-16_ohm_m2": 5.67, "resistivity_times_mean_free_path_along_worst_axis_1e-16_ohm_m2": 9.04}, "ground_state": {"method": "r²SCAN", "program": "dft", "energy_above_hull_meV_per_atom": 44, "magnetic_order": "antiferromagnetic"}, "notes_on_the_results": {"notes": ["The plasma frequency is 6.14 eV along c, 4.95 along b and 4.83 along a, with a root mean square of 5.34. On their own k-mesh, these sums have 1.28 states per eV and atom at the Fermi level.", "The resistivity times λ is 5.67 × 10⁻¹⁶ Ω m² along c, 8.60 along a and 9.04 along b, with a harmonic mean of 7.44.", "The remaining notes are on the crystal's structure and ground state.", "Only some starts reach its moments, and DFT often gives such a metal moments that the real one lacks, so this one's may not be real."]}, "run_times": {"this_property": ["r²SCAN single point with band energies, 30 runs (12 atoms, 432 k-points, spin-polarised): from 32 s (bands at 490 k-points) to 65 s (bands at 567 k-points) on 16 vCPUs (AMD EPYC), summing to 27 min.", "BoltzTraP2, band interpolation and Boltzmann transport, 5 runs (12 atoms): from 5 s (32 bands, 72 irreducible k-points) to 65 s (32 bands, 2,940 irreducible k-points) on 4 vCPUs (AMD EPYC), summing to 99 s.", "BoltzTraP2, band interpolation and Boltzmann transport (12 atoms, 32 bands, 7,756 irreducible k-points): 3.9 min on 32 vCPUs (AMD EPYC).", "Together these used 9.3 vCPU-hours."]}}